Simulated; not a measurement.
{"formula": "RbHgF", "space_group": "P4/nmm", "property": "band gap", "method": {"name": "HSE06, without phonons or spin–orbit coupling, but for the values that name the coupling", "program": "dft", "known_error": "In our tests on 150 semiconductors to which it gave 1 to 4 eV, HSE06 missed the measured gap by 0.3 eV on average, and was up to about 1 eV too narrow in ionic ones."}, "notes": ["HSE06's band edges were sought on its k-mesh, at points where the ground state's bands lie at or near their edges, and where its own levels pointed to a narrower gap. So a place that symmetry doesn't fix is usually taken from those bands, and is only rough.", "The change that spin–orbit coupling makes to the gap is from HSE06 made self-consistent with it.", "In our tests on 16 gaps under 4 eV, HSE06 with the coupling was 0.2 eV narrower than measured on average, and it can be 1 eV narrower in an ionic crystal.", "Coordinates of k are in the reciprocal axes of the conventional cell."], "caution": "The crystal's structure or ground state is in some doubt; see the notes after the results.", "values": {"band_gap_eV": 1.52, "gap_type": "indirect", "valence_top_at": "near k = (0.22, 0.22, 0)", "conduction_bottom_at": "M", "least_direct_gap_eV": 1.94, "least_direct_gap_at": "M", "band_gap_with_spin_orbit_eV": 1.4, "least_direct_gap_with_spin_orbit_eV": 1.81}, "structure": {"origin_choice": 2, "cell": {"a": 3.894, "c": 9.923}, "sites": [["Rb", "2c", 0.25, 0.25, 0.1461], ["Hg", "2c", 0.25, 0.25, 0.5802], ["F", "2c", 0.25, 0.25, 0.8701]], "relaxed_in": "r²SCAN+rVV10", "starting_structure": "a calculated one from the Alexandria database"}, "ground_state": {"method": "r²SCAN+rVV10", "program": "dft", "energy_above_hull_meV_per_atom": 102, "band_gap_eV": 1.42, "band_gap_with_spin_orbit_eV": 1.3, "magnetic_order": "none"}, "notes_on_the_results": {"notes": ["The remaining notes are on the crystal's structure and ground state.", "The crystal's strongest bonds, judged by their lengths, formed layers before its relaxation, and now form a three-dimensional network."]}, "run_times": {"this_property": ["HSE06 single point with band energies, 2 runs (6 atoms): 7 s (36 k-points, bands at 2 k-points) and 21 s (147 k-points, bands at 4 k-points) on 16 vCPUs (Intel Xeon).", "HSE06+SOC single point with band energies (6 atoms, 36 k-points, bands at 2 k-points): 55 s on 16 vCPUs (Intel Xeon).", "Together these used 22 vCPU-minutes."]}}